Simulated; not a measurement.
{"formula": "GdRu4B4", "space_group": "I4_1/acd", "property": "Mössbauer parameters", "of": {"nucleus": "99Ru"}, "method": {"name": "r²SCAN", "program": "dft", "known_error": "In our tests its isomer shifts missed 11 measured ones by 0.06 mm/s on average, of a range of 1.9."}, "notes": ["The parameters are for atoms at rest. Velocities are for the γ ray of 89.4 keV. The coupling is eQVzz, for the excited level's tabulated quadrupole moment Q of +231 mb (Stone, IAEA, INDC(NDS)-0833, 2021).", "The hyperfine field rests on the calculated magnetic order, leaves out its orbital and dipolar parts, which can be as large, and isn't given as a value. In our tests on two oxides, with parallel spins, it was 0.9 and 2.9 times the measured one.", "The isomer shift is against Ru metal, from the density at the nucleus by a straight line that is fitted to the measured shifts of 11 sites. Four of those are complex ions, which we calculated in salts of our own choice. We haven't compared this nucleus's calculated couplings with measured ones.", "Spin–orbit coupling is left out, which can move the gradients at and beside Gd. In our tests it moved some heavy elements' by next to nothing, and Bi's in Bi₂Se₃ by over half.", "The gradients are those of the magnetic state, whose order, uneven filling of the orbitals or slight distortion can give a site a gradient or an asymmetry that the structure's symmetry forbids.", "Where the asymmetry is near 1, the signs and Vzz's axis say little.", "The remaining notes are on the crystal's structure and ground state.", "r²SCAN can choose the wrong magnetic order in a metal."], "caution": "The crystal's structure or ground state is in some doubt; see the notes after the results.", "structure": {"origin_choice": 2, "cell": {"a": 7.464, "c": 15.02}, "sites": [["Gd", "8b", 0, 0.25, 0.125], ["Ru", "32g", 0.1153, 0.1027, 0.4366], ["B", "32g", 0.1419, 0.0831, 0.2936]], "relaxed_in": "r²SCAN", "starting_structure": "a calculated one from the Open Quantum Materials Database"}, "values": {"sites": {"Ru": {"isomer_shift_mm_per_s": -0.22, "quadrupole_coupling_mm_per_s": -0.44, "Vzz_1e21_V_per_m2": -5.66, "asymmetry": 0.82, "Vzz_axis": "towards a neighbouring B", "contact_hyperfine_field_T": null}}}, "ground_state": {"method": "r²SCAN", "program": "dft", "energy_above_hull_meV_per_atom": 0, "magnetic_order": "antiferromagnetic", "kind_of_order_is_decided_in_this_method": false}, "notes_on_the_results": {"notes": ["At Ru the calculation gives a contact hyperfine field of size 0.3 T.", "By Löwdin's projections, Ru's d orbitals hold 7.21 electrons, and dxy + dx²−y² − (dxz + dyz)/2 − dz² is +0.10, with z along the axis of Vzz. These counts move charge from anions to cations, so they compare only between sites with like neighbours, and to about 0.03 electron. A positive imbalance makes Vzz more positive, but uneven p orbitals, which aren't counted, often outweigh it.", "The remaining notes are on the crystal's structure and ground state.", "The magnetic order is undecided, since the lowest states are too close to rank with confidence."]}, "run_times": {"this_property": ["r²SCAN single point with electric field gradients, 2 runs (36 atoms, spin-polarised): 3.1 min (147 k-points) and 5.2 min (245 k-points) on 16 vCPUs (AMD EPYC).", "r²SCAN single point (36 atoms, 245 k-points, spin-polarised): 5.6 min on 16 vCPUs (AMD EPYC).", "Together these used 3.7 vCPU-hours."]}}